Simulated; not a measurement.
{"formula": "La2ScGe2", "space_group": "Immm", "property": "orbital make-up of the electronic states", "method": {"name": "r²SCAN, with Löwdin's projections of the states", "program": "our DFT code", "known_error": "In our tests on 61 crystals, our DFT code and VASP agreed within 0.05 eV on a centre and 1 point on a share nine times in ten, but another choice of orbitals often changes a share by 10 to 60% of itself, and typically moves a centre by 0.1 eV, or by 0.3 for an early metal's d and 0.7 for a metal's p."}, "notes": ["Our DFT code projects the states on free atoms' orbitals, made orthogonal by Löwdin's method, and our own script averages over energy, so counts and shares are approximate.", "A shell's centre is the mean energy of the middle 80% of its filled states, over all its element's atoms, and its marks are the means around their 10% and 90% points. Its count includes its share of the bonds, so a formally empty shell has one too.", "Energies are from the Fermi level, and states are counted down to −12 eV, or −17 for La 5d, Sc 3d, Ge 4s and Ge 4p. A shell may have gaps between its marks, so its centre is a mean and needn't be a level. Weight in a distant band can pull a mark far out, and the centre too.", "Densities of states are of both spins, and are converged to about 5%, except beside narrow peaks and in dips. Those at the Fermi level are averaged over about 0.1 eV, so beside a steep edge they take in its tail.", "The rest of the states lies in shells that aren't named, such as most elements' outer s, or in no orbital, as between the atoms. Most metals' empty p shells aren't projected on, so their neighbours' counts and shares take in part of that weight.", "The d shells of La and Sc are wide enough to take in part of the neighbours' states, so their weight in the filled states and at the Fermi level can be too high.", "The f shell of La is empty in the free atom, so its count is mixed in from other states, and its weight in the filled states and at the Fermi level depends much on the projection.", "The remaining notes are on the crystal's structure and ground state.", "r²SCAN can give a metal moments that are too large, or that the real one lacks, and can choose the wrong order."], "caution": "The crystal's structure or ground state is in some doubt; see the notes after the results.", "values": {"filled_shells": {"La 5d": {"electrons_per_atom": 2.2, "centre_eV": -1.72, "lower_mark_eV": -6.0, "upper_mark_eV": -0.4}, "La 4f": {"electrons_per_atom": 0.1, "centre_eV": -1.4, "lower_mark_eV": -4.2, "upper_mark_eV": -0.4}, "Sc 3d": {"electrons_per_atom": 1.7, "centre_eV": -1.5, "lower_mark_eV": -4.8, "upper_mark_eV": -0.4}, "Ge 4s": {"electrons_per_atom": 1.4, "centre_eV": -8.22, "lower_mark_eV": -9.2, "upper_mark_eV": -6.1}, "Ge 4p": {"electrons_per_atom": 3.0, "centre_eV": -2.08, "lower_mark_eV": -3.9, "upper_mark_eV": -1.0}}, "states_at_the_fermi_level_per_eV_per_atom": 0.43, "mean_states_per_eV_per_atom_in_ranges_from_the_fermi_level": {"−1.5 to 0 eV": 0.69, "−0.3 to 0 eV": 0.35, "0 to 0.3 eV": 0.67, "0 to 1.5 eV": 0.93}, "shares_at_the_fermi_level_percent": {"La 5d": 53, "Sc 3d": 26, "Ge 4p": 10, "La 4f": 5, "Ge 4s": 1, "the rest": 6}, "states_at_the_fermi_level_per_eV_per_atom_of_its_element": {"La 5d": 0.57, "La 4f": 0.05, "Sc 3d": 0.55, "Ge 4s": 0.008, "Ge 4p": 0.11}}, "structure": {"cell": {"a": 4.34, "b": 6.31, "c": 9.694}, "sites": [["La", "4i", 0, 0, 0.2983], ["Sc", "2b", 0, 0.5, 0.5], ["Ge", "4g", 0, 0.2786, 0]], "relaxed_in": "r²SCAN", "starting_structure": "a calculated one from the Alexandria database"}, "ground_state": {"method": "r²SCAN", "program": "our DFT code", "energy_above_hull_meV_per_atom": 68, "magnetic_order": "antiferromagnetic"}, "notes_on_the_results": {"notes": ["Within 1.5 eV of the Fermi level the density of states, per eV and atom and averaged over about 0.1 eV, is highest (1.29) at +1.05 eV. Within 1.5 eV of the Fermi level it is lowest (0.35) at −0.10 eV.", "The remaining notes are on the crystal's structure and ground state.", "Another structure of this formula, one from Alexandria in space group P4/mbm, lies 7 meV per atom below the crystal.", "In its magnetic order, a distortion shifts atoms by up to 0.01 Å, which is averaged out in the structure that is given."]}, "run_times": {"this_property": ["Our DFT code, r²SCAN single point with density of states (10 atoms, 9×9×9 k-mesh, 16×16×16 k-mesh for the density of states, spin-polarised): 5.6 min on 16 vCPUs (AMD EPYC)."]}}